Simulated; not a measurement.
{"formula": "LaFe4Zn8", "space_group": "I4/mmm", "property": "magnetic ground state among collinear orders", "method": {"name": "r²SCAN", "program": "dft", "known_error": "On metals of V to Ni other than oxides and halides in our tests, it told rightly whether a magnet has a net moment or is an antiferromagnet in 82 of 96, made strong magnets' net moments 14% too large on average, and gave moments to 13 of 22 that have no magnetic order. Its competing phases and elements may have used any of our builds. Put on one zero, their energies agreed within 0.13 meV per atom in nine of ten, but about one magnetic run in fifty ended in another state."}, "notes": ["The moments are spins alone, and a site's is that within a sphere whose radius is about 0.4 of its atom's shortest bond.", "A label such as Zn1 counts that element's sites, in the structure's order.", "r²SCAN puts the magnetic metals Cr, Fe and Co too low in energy beside many of their compounds, so one that has been made can seem unstable, most of all where that element is among its competing phases.", "Plain r²SCAN's moments in the antiferromagnetic metals that we tested were about right where the measured ones are large, but 1 to 2 μB too high where those are about 2 μB or less. Plain r²SCAN also gives moments, small or large, to many metals that have no magnetic order."], "caution": "Some of these results are doubtful; see the notes after them.", "structure": {"cell": {"a": 8.9, "c": 4.977}, "sites": [["La", "2a", 0, 0, 0], ["Fe", "8f", 0.25, 0.25, 0.25], ["Zn", "8i", 0.3473, 0, 0], ["Zn", "8j", 0.263, 0.5, 0]], "relaxed_in": "r²SCAN", "starting_structure": "a guess, made by putting other elements into a known structure and scaling its cell"}, "values": {"magnetic_order": "antiferromagnetic", "kind_of_order_is_decided_in_this_method": true, "net_moment_μB_per_formula_unit": 0.0, "site_moments_μB": {"Fe": [2.69, -2.69], "Zn1": [0.06, -0.06, 0.0], "Zn2": [0.05, -0.05, 0.0]}, "list_of_orders": [{"order": "the ground state's order (spins opposed in none of the Fe–Fe pairs at 2.47 Å and half at 4.47 Å)", "energy_meV_per_magnetic_atom": -46}, {"order": "spins opposed in none of the Fe–Fe pairs at 2.47 Å and all at 4.47 Å", "energy_meV_per_magnetic_atom": -43}, {"order": "parallel spins", "energy_meV_per_magnetic_atom": 0}, {"order": "spins opposed in half of the Fe–Fe pairs at 2.47 Å and half at 4.47 Å", "energy_meV_per_magnetic_atom": 47}, {"order": "spins opposed in all of the Fe–Fe pairs at 2.47 Å and none at 4.47 Å", "energy_meV_per_magnetic_atom": 176}]}, "ground_state": {"method": "r²SCAN", "program": "dft", "energy_above_hull_meV_per_atom": 141}, "notes_on_the_results": {"notes": ["By their coarse meshes of k-points, the list's energies can be several meV off.", "Spins are parallel out to 2.49 Å, and opposed in half of the Fe–Fe pairs at 4.45 Å and in none at 4.98 Å. The spins form alternating (100) layers, 4.4 Å apart.", "This is the lowest state found from 11 collinear starts. The list's distances and energies, per Fe, are from rougher runs with fewer k-points, on the structure relaxed from parallel spins. With the two compared states relaxed and with the full k-points, this state lies 50 meV per Fe below parallel spins. The list leaves out further states, from +54 up.", "In its magnetic order, a distortion shifts atoms by up to 0.01 Å, which is averaged out in the structure that is given."]}}